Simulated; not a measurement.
{"formula": "TaNbMoFe", "space_group": "F-43m", "property": "Bader charges", "method": {"name": "r²SCAN, with Bader's analysis of the density", "program": "our DFT code", "known_error": "In our tests on over 100 crystals, our DFT code's and VASP's mean charges of an element differed by 0.01 e in the median, and by about 0.3 e at most, in perchlorates, where our DFT code's match a calculation with all the electrons."}, "notes": ["A Bader charge is not an oxidation state: in a salt it's usually smaller, and in an alloy it also counts how the atoms share the space.", "Our own script averages the atoms' charges, and gives any maximum of the density on a bond between two like atoms of a non-metal or metalloid to those atoms.", "Electrons between the atoms, as in an electride, count as an atom's unless the density has a maximum there.", "The values leave out spin–orbit coupling.", "The remaining notes are on the crystal's structure and ground state.", "r²SCAN puts the magnetic metals Cr, Fe and Co too low in energy beside many of their compounds, so one that has been made can seem unstable, most of all where that element is among its competing phases.", "r²SCAN can give a metal moments that are too large, or that the real one lacks, and can choose the wrong order."], "values": {"mean_charges_e": {"Ta": 0.64, "Nb": 0.78, "Mo": -0.76, "Fe": -0.66}, "mean_basin_volumes_Å3": {"Ta": 15.5, "Nb": 14.4, "Mo": 18.0, "Fe": 14.3}}, "structure": {"cell": {"a": 6.289}, "sites": [["Ta", "4a", 0, 0, 0], ["Nb", "4b", 0.5, 0.5, 0.5], ["Mo", "4c", 0.25, 0.25, 0.25], ["Fe", "4d", 0.75, 0.75, 0.75]], "relaxed_in": "r²SCAN", "starting_structure": "a calculated one from the Alexandria database"}, "ground_state": {"method": "r²SCAN", "program": "our DFT code", "energy_above_hull_meV_per_atom": 79, "magnetic_order": "antiferromagnetic"}, "run_times": {"this_property": ["Our DFT code, r²SCAN single point with Bader charges (8 atoms, 720 k-points, spin-polarised): 65 s on 4 vCPUs (AMD EPYC)."]}}